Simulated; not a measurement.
{"material": "amorphous AlN", "defect": "Ta in place of Al", "method": "These results are calculated by density functional theory, in the hybrid HSE06 unless a key names another functional. The film is modelled by 6 periodic cells, with no surface, which were chosen from 12 for a low energy and a wide gap. First the learned potential PET-MAD-S 1.6 quenched them from the melt at about 100 K/ps, with springs to keep hot anions from pairing. r²SCAN then aged each by keeping whichever of over 100 local disturbances lowered it, and r²SCAN+rVV10 relaxed it to zero stress. Plain r²SCAN then relaxed its atoms once more. Each site is a random Al atom of a cell. The film only relaxes about the defect, and isn't melted or annealed with it, so an impurity that was there during growth may be bonded otherwise. Our plane-wave PAW DFT code relaxed each charge at fixed volume and spin, first in r²SCAN (500 eV) from distorted starts and from the neighbouring charges' structures, and then in HSE06 (450 eV) from the best of those, at the k-point (¼, ¼, ¼), with Γ too for the band edges. Spin–orbit coupling and zero-point motion are left out. Charged cells have Kumagai and Oba's correction, and vertical levels that of Gake et al., both in our own code, with the film's dielectric constants from perturbation theory in r²SCAN, at Γ in one to three of its cells.", "known_error": "In our tests, mostly on vacancies, H and main-group guests in oxides and nitrides, a site's thermodynamic level in HSE06 moved by 0.05 eV in VASP at the same structures (root mean square), by 0.2 in a cell four times as large, and by 0.2 with 60% more starts, which moved a mean of six sites by 0.1. Most hardly moved, and a few by 1 eV or more. Those starts moved HSE06's vertical levels by 0.4 eV, and formation energies in both HSE06 and r²SCAN by 0.2, apart from two sites in Si₃N₄. Where we compared them, HSE06's gaps of such cells lay from about 1.5 eV under measured ones (SiO₂ and AlN) to about 1 over (Nb₂O₅), so whether a level near an edge is in a real film's gap isn't settled.", "check_against_measurements": "We found no measured level of an identified defect in an amorphous nitride. In HSE06, eleven vertical levels in amorphous oxides were 0.9 eV from measured absorption, photoemission and detrapping energies (root mean square), which misses our bar of 0.6, though an absorption also has the attraction that these leave out. The error in a change was 1.2 eV, against 2.1 for predicting none. HSE06's thermodynamic levels in two silicate glasses failed against redox potentials in melts: under 80% of pairs were in order, and changes were worse than predicting none. A melt compensates each charge and these cells don't, and the errors follow the defect's charge, by about 1 eV for each unit.", "definitions": "A level is the Fermi level at which two relaxed charges are equal in energy, whatever barrier lies between them. A vertical level keeps the atoms of its first charge, and has no attraction between electron and hole. Each method's edges are its own highest filled and lowest empty levels of the same cell with nothing added. They can be tail states, and they and the film's own traps can lie on the miscoordinated atoms that a fast quench leaves. U is the level at which a charge gains an electron less that at which it loses one. It is given only at sites where every carrier is on or beside the defect, and the spin on the Ta changes in both steps with no bond between anions made or broken, so its mean needn't be the difference of the mean levels. A carrier counts as spread if under about half of it lies in a sphere of 15 atoms' volume. So small a cell can't hold a shallow, hydrogen-like state. A state with no unpaired electron is spin-restricted. Each method has its own state of each charge, which is the lowest that it found, except that one with a spread carrier has to be 0.7 eV lower to count, and one with a carrier trapped elsewhere 0.5 eV. Charges that weren't tried can be lower, as the film itself can trap further carriers. A bond is any contact within 0.45 Å of the covalent radii's sum that no third atom bridges at over 80°. Formation energies have the Fermi level at the method's own valence edge, and exchange atoms with bcc Ta and fcc Al. They leave out what the glass itself gained, where undoing the defect shows a gain. If the Ta held all the change, its formal valence would be the charge plus 3. An atom's spin or share is that in its Voronoi cell.", "charges_tried": ["+2", "+1", "0", "−1"], "site": "4 of 6", "place_angstrom": [2.36, 1.4, 10.29], "bonds_of_the_Al_that_was_there_in_r2scan": "N at 1.82, N at 1.90, N at 1.92, N at 1.93 Å", "the_host_cells_atoms_by_number_of_bonds_in_r2scan": {"Al": {"3": 1, "4": 46, "5": 7}, "N": {"3": 2, "4": 48, "5": 4}}, "structure_before_relaxing_made_from_the_r2scan_host": {"lattice_angstrom": [[10.64, 0.032, 0.076], [0.032, 10.43, -0.013], [0.077, -0.012, 10.576]], "positions_angstrom": {"Al1": [0.08, 3.07, 1.51], "Al2": [3.07, 3.38, 2.06], "Al3": [7.61, 7.32, 9.14], "Al4": [1.9, 0.42, 2.37], "Al5": [6.91, 9.7, 7.5], "Al6": [1.07, 4.01, 9.24], "Al7": [3.05, 5.89, 10.3], "Al8": [10.5, 1.34, 9.67], "Al9": [6.31, 9.8, 10.33], "Al10": [8.02, 2.43, 0.24], "Al11": [1.27, 5.25, 1.97], "Al12": [1.9, 6.52, 4.48], "Al13": [4.07, 3.33, 9.37], "Al14": [9.0, 4.56, 8.73], "Al15": [5.57, 10.04, 2.49], "Al16": [0.2, 6.33, 6.88], "Al17": [3.34, 9.03, 0.44], "Al18": [6.84, 1.03, 5.59], "Al19": [6.19, 1.98, 8.67], "Al20": [9.83, 1.32, 5.18], "Al21": [0.32, 9.42, 4.92], "Al22": [7.14, 7.57, 1.67], "Al23": [8.48, 9.58, 3.5], "Al24": [8.55, 4.41, 5.58], "Al25": [6.03, 8.56, 4.52], "Al26": [3.07, 5.5, 7.19], "Al27": [9.64, 6.77, 3.81], "Al28": [3.93, 2.73, 6.53], "Al29": [3.9, 0.07, 8.43], "Al30": [5.58, 2.26, 0.91], "Al31": [10.1, 0.77, 2.19], "Al32": [7.27, 4.97, 2.44], "Al33": [9.98, 9.31, 7.76], "Al34": [0.58, 8.18, 1.86], "Al35": [7.62, 2.28, 3.06], "Al36": [5.61, 3.94, 4.78], "Al37": [4.65, 7.67, 8.6], "Al38": [6.13, 4.9, 7.8], "Al39": [1.31, 8.48, 9.44], "Al40": [6.55, 5.11, 10.47], "Al41": [1.56, 1.09, 7.09], "Al42": [4.76, 6.52, 5.56], "Al43": [9.36, 9.02, 0.22], "Al44": [3.12, 8.49, 3.56], "Al45": [0.72, 3.85, 6.39], "Al46": [4.42, 5.67, 2.53], "Al47": [8.21, 7.48, 5.93], "Al48": [4.45, 10.44, 5.56], "Al49": [4.65, 2.03, 3.53], "Al50": [9.65, 6.08, 0.57], "Al51": [1.67, 2.32, 4.13], "Al52": [2.36, 8.47, 6.65], "Al53": [8.63, 2.49, 7.47], "N54": [3.01, 5.25, 1.38], "N55": [9.71, 9.47, 2.03], "N56": [10.6, 0.18, 6.51], "N57": [4.95, 9.48, 0.95], "N58": [7.79, 4.22, 7.28], "N59": [4.72, 4.62, 6.38], "N60": [1.64, 5.47, 5.97], "N61": [10.68, 4.83, 8.02], "N62": [0.83, 1.36, 0.94], "N63": [3.75, 7.24, 6.98], "N64": [3.74, 6.7, 3.94], "N65": [1.8, 8.37, 4.89], "N66": [5.96, 6.11, 1.59], "N67": [8.29, 8.37, 7.62], "N68": [3.0, 1.65, 3.05], "N69": [4.53, 3.91, 3.27], "N70": [0.29, 4.58, 0.42], "N71": [9.78, 2.97, 5.95], "N72": [6.18, 9.81, 5.86], "N73": [5.14, 1.95, 5.31], "N74": [9.07, 2.22, 1.83], "N75": [2.22, 9.07, 2.0], "N76": [7.67, 8.48, 10.61], "N77": [9.43, 6.05, 5.59], "N78": [1.22, 3.64, 2.88], "N79": [6.49, 6.97, 5.33], "N80": [6.93, 3.66, 1.12], "N81": [2.08, 2.57, 5.98], "N82": [2.85, 4.7, 8.9], "N83": [5.98, 6.44, 8.87], "N84": [4.34, 1.9, 8.16], "N85": [7.38, 3.95, 4.11], "N86": [0.79, 7.99, 7.64], "N87": [1.35, 2.11, 8.81], "N88": [9.18, 2.68, 9.31], "N89": [6.01, 1.41, 2.54], "N90": [8.37, 5.76, 9.91], "N91": [7.35, 1.2, 7.38], "N92": [10.2, 10.01, 9.45], "N93": [0.72, 6.65, 3.0], "N94": [8.64, 6.3, 2.25], "N95": [5.84, 3.79, 9.25], "N96": [2.64, 10.11, 9.72], "N97": [5.47, 9.42, 8.65], "N98": [0.48, 0.73, 3.77], "N99": [3.13, 7.59, 9.82], "N100": [10.71, 7.64, 0.24], "N101": [6.7, 1.21, 10.29], "N102": [3.04, 10.24, 6.79], "N103": [3.68, 2.52, 0.43], "N104": [9.35, 8.5, 4.69], "N105": [8.22, 0.94, 4.32], "N106": [6.93, 8.87, 2.96], "N107": [4.47, 9.58, 3.95], "Ta108": [2.36, 1.4, 10.29]}}, "gap_in_hse06_ev": 3.6, "gap_in_r2scan_ev": 2.86, "levels": [{"charges": "+2/+1", "above_valence_edge_in_hse06_ev": 2.16, "below_conduction_edge_in_hse06_ev": 1.45, "above_valence_edge_in_r2scan_ev": 1.56}, {"charges": "+1/0", "above_valence_edge_in_hse06_ev": 2.52, "below_conduction_edge_in_hse06_ev": 1.08, "above_valence_edge_in_r2scan_ev": 1.97}, {"charges": "0/−1", "above_valence_edge_in_hse06_ev": 3.24, "below_conduction_edge_in_hse06_ev": 0.37, "above_valence_edge_in_r2scan_ev": 2.65}], "vertical_levels": [{"from_charge": "+2", "to_charge": "+1", "above_valence_edge_in_hse06_ev": 3.07, "below_conduction_edge_in_hse06_ev": 0.53}, {"from_charge": "+1", "to_charge": "+2", "above_valence_edge_in_hse06_ev": 1.11, "below_conduction_edge_in_hse06_ev": 2.5}, {"from_charge": "+1", "to_charge": "0", "above_valence_edge_in_hse06_ev": 3.52, "below_conduction_edge_in_hse06_ev": 0.09}, {"from_charge": "0", "to_charge": "+1", "above_valence_edge_in_hse06_ev": 1.25, "below_conduction_edge_in_hse06_ev": 2.35}, {"from_charge": "0", "to_charge": "−1", "above_valence_edge_in_hse06_ev": 4.14, "below_conduction_edge_in_hse06_ev": -0.53, "notes_on_hse06": ["Here it lies within the conduction band."]}, {"from_charge": "−1", "to_charge": "0", "above_valence_edge_in_hse06_ev": 2.24, "below_conduction_edge_in_hse06_ev": 1.36}], "u_by_charge_in_hse06_ev": {"+1": 0.36, "0": 0.72}, "states_in_hse06": [{"charge": "+2", "unpaired_electrons": 0, "lowest_of_the_charges_tried_at_fermi_levels": "below 2.16 eV", "formation_energy_in_r2scan_ev": -0.67, "correction_included_in_hse06_ev": 1.11, "bonds_of_the_added_Ta": "N at 1.89, N at 1.90, N at 1.97, N at 2.03, N at 2.77, Al at 3.26 Å", "other_minima": [{"uncorrected_energy_over_this_in_hse06_ev": 0.16, "unpaired_electrons": 0}], "unpaired_electrons_tried_in_either_method": [0], "starts": {"HSE06": 2, "r²SCAN": 9}, "largest_force_ev_per_angstrom": 0.019, "relaxed_positions_of_atoms_that_moved_over_0.15_angstrom": {"Al4": [3.33, 0.01, 2.36], "Al15": [5.81, 10.13, 2.49], "Al31": [10.39, 0.74, 2.22], "Al51": [1.66, 2.15, 4.01], "N57": [4.75, 9.87, 1.04], "N62": [0.73, 1.46, 0.7], "N75": [2.33, 8.96, 1.97], "N107": [4.4, 9.66, 3.8]}}, {"charge": "+1", "unpaired_electrons": 1, "carriers": "on or beside the defect", "lowest_of_the_charges_tried_at_fermi_levels": "above 2.16 eV and below 2.52 eV", "formation_energy_in_r2scan_ev": 0.89, "correction_included_in_hse06_ev": 0.37, "bonds_of_the_added_Ta": "N at 1.94, N at 1.97, N at 2.02, N at 2.11, N at 2.77, Al at 2.93 Å", "atoms_with_most_spin": [{"atom": "Ta108", "spin": 0.46}, {"atom": "Al4", "spin": 0.17, "from_the_added_atom_angstrom": 2.9, "bonds": "N at 1.78, N at 1.86, N at 2.03, N at 2.08, Ta at 2.93 Å"}], "other_minima": [{"uncorrected_energy_over_this_in_hse06_ev": 0.16, "unpaired_electrons": 1}], "unpaired_electrons_tried_in_either_method": [1], "starts": {"HSE06": 2, "r²SCAN": 14}, "largest_force_ev_per_angstrom": 0.034, "relaxed_positions_of_atoms_that_moved_over_0.15_angstrom": {"Al4": [3.23, 0.09, 2.24], "Al15": [5.76, 10.14, 2.47], "Al17": [3.33, 8.91, 0.35], "Al29": [3.93, 0.01, 8.28], "Al30": [5.68, 2.38, 0.95], "Al31": [10.41, 0.75, 2.2], "Al51": [1.65, 2.16, 4.04], "N57": [4.74, 9.89, 0.99], "N62": [0.71, 1.5, 0.68], "N75": [2.33, 8.93, 1.95], "N96": [2.62, 10.0, 9.55], "N103": [3.81, 2.62, 0.5], "N107": [4.39, 9.69, 3.77], "Ta108": [2.5, 1.36, 10.3]}}, {"charge": "0", "unpaired_electrons": 0, "carriers": "on or beside the defect", "lowest_of_the_charges_tried_at_fermi_levels": "above 2.52 eV and below 3.24 eV", "formation_energy_in_r2scan_ev": 2.87, "bonds_of_the_added_Ta": "N at 1.92, N at 1.94, N at 2.07, N at 2.48, Al at 2.59, N at 2.72 Å", "other_minima": [{"uncorrected_energy_over_this_in_hse06_ev": 0.17, "unpaired_electrons": 0}, {"uncorrected_energy_over_this_in_hse06_ev": 0.49, "unpaired_electrons": 2}], "unpaired_electrons_tried_in_either_method": [0, 2], "starts": {"HSE06": 3, "r²SCAN": 20}, "largest_force_ev_per_angstrom": 0.008, "relaxed_positions_of_atoms_that_moved_over_0.15_angstrom": {"Al2": [3.14, 3.52, 2.08], "Al4": [2.42, 0.02, 2.81], "Al8": [10.63, 1.42, 9.46], "Al12": [1.85, 6.36, 4.55], "Al17": [3.27, 8.89, 0.53], "Al30": [5.72, 2.36, 0.95], "Al31": [10.43, 0.75, 2.08], "Al41": [1.56, 1.05, 6.9], "Al44": [3.13, 8.26, 3.69], "Al45": [0.77, 3.59, 6.65], "N57": [4.72, 9.88, 0.9], "N60": [1.64, 5.32, 6.05], "N62": [0.74, 1.66, 0.55], "N64": [3.78, 6.6, 4.06], "N68": [3.06, 1.73, 2.84], "N75": [2.29, 8.68, 2.11], "N81": [2.19, 2.47, 5.78], "N87": [1.11, 2.31, 8.23], "N98": [0.64, 0.65, 3.75], "N103": [3.91, 2.71, 0.53], "N107": [4.17, 9.77, 3.85], "Ta108": [2.66, 1.11, 11.05]}}, {"charge": "−1", "unpaired_electrons": 1, "carriers": "on or beside the defect", "lowest_of_the_charges_tried_at_fermi_levels": "above 3.24 eV", "formation_energy_in_r2scan_ev": 5.51, "correction_included_in_hse06_ev": -0.06, "bonds_of_the_added_Ta": "N at 1.96, N at 1.96, N at 2.08, N at 2.45, Al at 2.53, Al at 3.10 Å", "atoms_with_most_spin": [{"atom": "Ta108", "spin": 0.55}], "other_minima": [{"uncorrected_energy_over_this_in_hse06_ev": 0.38, "unpaired_electrons": 3, "carriers": "some away from the defect"}], "unpaired_electrons_tried_in_either_method": [1, 3], "starts": {"HSE06": 3, "r²SCAN": 19}, "largest_force_ev_per_angstrom": 0.041, "relaxed_positions_of_atoms_that_moved_over_0.15_angstrom": {"Al1": [0.09, 3.19, 1.31], "Al2": [3.15, 3.51, 2.05], "Al4": [2.14, 0.05, 2.72], "Al6": [1.04, 3.82, 9.28], "Al7": [2.85, 5.86, 10.31], "Al8": [10.62, 1.47, 9.3], "Al10": [8.15, 2.36, 0.2], "Al12": [1.86, 6.38, 4.56], "Al17": [3.28, 8.91, 0.52], "Al30": [5.73, 2.32, 0.94], "Al31": [10.48, 0.71, 2.11], "Al41": [1.57, 1.02, 6.77], "Al44": [3.16, 8.28, 3.67], "Al45": [0.77, 3.57, 6.62], "Al51": [1.72, 2.29, 3.96], "N57": [4.8, 9.74, 0.9], "N60": [1.63, 5.32, 6.04], "N62": [0.95, 2.32, -0.04], "N64": [3.76, 6.59, 4.04], "N68": [3.06, 1.62, 2.82], "N70": [0.29, 4.83, 0.46], "N74": [9.27, 2.1, 1.76], "N75": [2.29, 8.72, 2.12], "N80": [7.11, 3.64, 1.13], "N81": [2.25, 2.47, 5.7], "N87": [1.04, 2.27, 7.98], "N98": [0.61, 0.64, 3.83], "N103": [3.93, 2.67, 0.54], "Ta108": [2.55, 1.18, 11.06]}}]}